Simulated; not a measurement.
{"formula": "Cs2CaTa2O7", "space_group": "I4/mmm", "property": "spin–orbit splittings at the band edges", "method": {"name": "r²SCAN with spin–orbit coupling", "program": "dft", "known_error": "In our tests on 11 semiconductors with no atom heavier than tellurium, r²SCAN's split-off energies were typically 5% under the measured ones (in Carrier and Wei, arXiv:cond-mat/0403409), while its gaps are usually too narrow, and its spin splittings have had only one test against measurement (Sakano et al., arXiv:1205.3005)."}, "notes": ["The bands, and so the gap, were made self-consistent with spin–orbit coupling, with no atom moved.", "The crystal has an inversion, which with time reversal keeps every level twofold, so no band's spins are split.", "Coordinates of k are in the reciprocal axes of the conventional cell.", "The remaining notes are on the crystal's structure and ground state.", "The gap in r²SCAN is typically 20 to 30% too narrow, by our tests."], "values": {"r²SCAN_gap_without_the_coupling_eV": 2.57, "r²SCAN_gap_with_the_coupling_eV": 2.56, "valence_top_at": "near k = (0.5, 0.5, 0.08)", "conduction_bottom_at": "Γ", "valence_spin_splitting_meV": 0, "valence_spin_splitting_coefficient_α_eV_Å": 0, "conduction_spin_splitting_meV": 0, "conduction_spin_splitting_coefficient_α_eV_Å": 0}, "structure": {"cell": {"a": 3.993, "c": 24.133}, "sites": [["Cs", "4e", 0, 0, 0.1909], ["Ca", "2a", 0, 0, 0], ["Ta", "4e", 0, 0, 0.4154], ["O", "2b", 0, 0, 0.5], ["O", "4e", 0, 0, 0.3383], ["O", "8g", 0, 0.5, 0.0758]], "relaxed_in": "r²SCAN", "starting_structure": "a calculated one from the Alexandria database"}, "ground_state": {"method": "r²SCAN", "program": "dft", "energy_above_hull_meV_per_atom": 28, "magnetic_order": "none"}, "notes_on_the_results": {"notes": ["Without the coupling, neither edge is a threefold level that lies clear of the other bands, so no split-off energy is given."]}, "run_times": {"this_property": ["r²SCAN+SOC single point with band energies (12 atoms, 49 k-points, with a search for the band edges over many further k-points): 17 s on 16 vCPUs (Intel Xeon)."]}}